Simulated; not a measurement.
{"material": "amorphous Bi₇₀Nb₁₄Ta₉Ti₇ oxide", "nominal_atomic_percent": {"Bi": 25.32, "Nb": 5.06, "O": 63.83, "Ta": 3.25, "Ti": 2.53}, "how_its_cells_were_made": "The learned potential PET-MAD-S 1.6 cooled 6 melts of about 101 atoms (starting temperature 3700 to 4000 K) at 82 to 88 K/ps, with its pressure corrected to DFT's, to 45% of their starting temperature, and then to 300 K in a few ps. VASP, in r²SCAN+rVV10 without spin, then relaxed each glass's atoms and volume at 0 K. Springs kept the hot anions from pairing. So fast a quench leaves more disorder than a real glass has, and the composition may really crystallise or unmix.", "cell": "Number 5 of 6. One cell's values scatter about the glass's.", "atoms_in_the_cell": {"Bi": 26, "Nb": 5, "O": 65, "Ta": 3, "Ti": 3}, "structure": {"method": "A learned potential's quench, last relaxed in r²SCAN+rVV10 by our DFT code.", "cubic_cell_side_angstrom": 11.738, "positions_angstrom": {"Bi": [[11.28, 9.49, 8.1], [9.88, 8.99, 4.99], [7.65, 4.9, 10.55], [3.02, 7.59, 6.74], [1.83, 10.98, 5.67], [11.11, 0.22, 10.97], [9.69, 1.05, 4.8], [4.58, 7.05, 1.35], [6.45, 9.12, 3.67], [8.96, 4.96, 3.46], [6.01, 1.59, 4.48], [5.8, 7.89, 9.61], [9.04, 3.96, 7.24], [7.53, 1.8, 1.24], [5.94, 1.88, 9.56], [10.95, 5.91, 9.5], [2.9, 2.69, 5.96], [4.53, 10.86, 0.59], [0.71, 2.28, 3.22], [2.88, 4.56, 8.98], [2.68, 9.91, 9.17], [0.23, 1.54, 7.9], [9.32, 7.12, 0.94], [5.28, 10.92, 6.8], [3.83, 3.22, 1.95], [7.7, 10.59, 10.82]], "Nb": [[5.75, 5.49, 4.09], [0.9, 7.53, 3.65], [0.18, 5.22, 5.63], [8.45, 0.12, 7.84], [7.45, 7.25, 6.5]], "O": [[11.16, 8.74, 3.16], [0.93, 1.24, 5.82], [11.11, 4.65, 7.38], [5.93, 5.55, 2.16], [10.07, 3.2, 2.57], [9.44, 4.34, 9.4], [10.5, 2.21, 11.61], [2.8, 5.48, 0.64], [11.53, 9.77, 5.98], [0.61, 9.81, 10.24], [5.95, 7.01, 11.51], [1.96, 2.84, 7.95], [11.0, 5.88, 1.53], [7.86, 1.02, 3.76], [8.92, 4.52, 0.54], [0.35, 10.58, 1.18], [7.83, 0.77, 9.8], [3.65, 0.64, 6.33], [5.61, 11.11, 4.69], [5.62, 9.91, 10.69], [1.2, 5.75, 3.78], [0.8, 3.57, 4.93], [7.79, 6.8, 4.66], [2.8, 2.17, 3.48], [1.12, 1.2, 10.12], [1.07, 11.14, 7.75], [10.4, 11.21, 3.57], [2.12, 8.32, 4.77], [3.7, 3.12, 10.28], [2.87, 1.59, 0.84], [4.34, 4.37, 4.14], [10.03, 4.47, 5.14], [5.41, 9.21, 1.86], [6.29, 8.66, 6.39], [6.86, 0.96, 7.16], [6.64, 2.9, 11.32], [1.45, 8.38, 8.0], [0.1, 4.71, 11.07], [10.57, 8.77, 0.52], [5.87, 5.77, 6.13], [0.8, 3.7, 1.61], [6.58, 0.09, 0.46], [9.35, 11.5, 0.84], [3.81, 8.08, 9.04], [9.51, 1.91, 7.19], [7.72, 10.27, 8.42], [4.28, 3.88, 7.48], [0.81, 7.2, 11.09], [9.15, 7.93, 6.89], [3.37, 9.78, 6.81], [1.43, 7.67, 1.75], [5.13, 7.34, 3.91], [4.95, 5.73, 9.14], [8.58, 9.27, 2.35], [1.66, 5.69, 6.66], [7.18, 4.04, 4.17], [2.81, 9.37, 11.7], [9.07, 11.2, 6.1], [10.23, 11.55, 8.87], [9.28, 6.76, 10.6], [5.6, 1.9, 2.38], [3.92, 0.31, 10.38], [11.23, 7.01, 5.08], [6.87, 3.57, 8.59], [7.36, 6.16, 8.11]], "Ta": [[10.7, 3.79, 0.8], [10.16, 10.21, 1.96], [0.98, 8.99, 0.21]], "Ti": [[1.1, 5.91, 0.66], [2.78, 1.62, 10.8], [5.8, 4.91, 7.8]]}}, "density": {"method": "The volume that VASP's r²SCAN+rVV10 gave after the learned potential's quench.", "known_error": "It was 4% from the measured density (root mean square) in 45 oxide glasses and dense films.", "g_per_cm3": 7.83}, "thermal_conductivity": {"method": "Calculated by the harmonic theory of Allen and Feldman, in r²SCAN+rVV10 without spin, by our plane-wave PAW DFT code. That relaxed the cell's atoms again at its volume, to 0.003 eV/Å, and found its force constants by perturbation theory, at 500 eV and Γ. They were interpolated to 4×4×4 wavevectors, with the long-ranged forces of the Born charges. A mode's diffusivity sums its couplings to the others by the heat flux, and we gave that sum's delta function a Gaussian's standard deviation of 0.85 meV, which is four spacings of the lower half of the modes. The modes have Bose–Einstein statistics, and the structure is frozen at every temperature. Anharmonicity, the long free paths of sound waves, any electrons' heat and a film's interfaces are left out.", "known_error": "It usually reads low, and it failed its check on films. For about 55 bulk oxide glasses at room temperature, it gave a median 0.8 of the measured value, and 0.65 to 1.1 for eight in ten. About a quarter of those were measured as diffusivities, which we multiplied by our own heat capacities. For 19 oxide and nitride films the median was 0.8 too, but that range was 0.5 to 1.6, and it predicted the changes between one laboratory's films no better than assuming none. In–Zn and In–Ga–Zn oxides read 0.45 to 0.75, and no oxide of Hf or Zr could be checked. Other temperatures are nearly unchecked, and the cold values can be much lower still, as Si₃N₄'s was at 100 K.", "cautions": ["Some of these results are doubtful; see the notes after them."], "at_300_k_w_per_m_k": 0.573, "along_x_y_and_z_at_300_k_w_per_m_k": [0.55, 0.556, 0.612], "by_temperature_w_per_m_k": {"100 K": 0.311, "150 K": 0.41, "200 K": 0.483, "250 K": 0.536, "300 K": 0.573, "400 K": 0.618, "500 K": 0.644, "600 K": 0.659}, "notes_on_the_results": {"cautions": ["In this cell, some interpolated modes away from Γ are imaginary, and are left out."]}}, "dielectric_response": {"method": "Perturbation theory in r²SCAN+rVV10 by our DFT code, on a shifted 2×2×2 mesh, with the ions' part from the harmonic modes at Γ. One soft mode can dominate that part in a cell.", "known_error": "These weren't themselves checked against measurements. In 356 oxide cells both constants were a median 2% above those of a method in VASP, whose static constant erred by about 25% against measured oxides. That one was 1.6 to 1.8 times too high for five of nine films with much La or Zr, and only 0.4 to 0.6 of the four highest measured constants, those of Nb₂O₅, SrTa₂O₆, LaLuO₃ and a bismuth borate.", "electronic_dielectric_constant": 5.18, "static_dielectric_constant": 35.8, "mean_born_charges_e": {"Bi": 4.23, "Nb": 5.87, "O": -2.64, "Ta": 6.25, "Ti": 4.46}}, "run_times": ["r²SCAN+rVV10 relaxation, perturbation theory with a field and Allen–Feldman sums in our DFT code (102 atoms): 845 s on 16 vCPUs (AMD EPYC)."]}